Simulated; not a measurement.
{"formula": "Pu2Ni2Sn", "space_group": "P4/mbm", "property": "magnetic ground state among collinear orders", "method": {"name": "r²SCAN", "program": "dft", "known_error": "On compounds of Ce, Yb and the actinides in our tests, it told rightly whether a magnet has a net moment or is an antiferromagnet in 29 of 41, and gave moments to 30 of 43 that have no magnetic order."}, "notes": ["The moments are spins alone, and a site's is that within a sphere whose radius is about 0.4 of its atom's shortest bond.", "The values with spin–orbit coupling rest on a further run, with no atom moved and the spins started along c. All the others leave it out.", "A partly filled 5f shell has several states in r²SCAN, and a calculation can end in one that is up to 0.1 eV per atom above the lowest, with another gap and another ranking of the magnetic orders. In our tests, r²SCAN's volumes for metals with moments on plutonium ran from 6% too small to 10% too large.", "The moments on plutonium are the spins alone, without the orbital moment, which opposes the spin and is usually as large or larger. The real moments on plutonium, and their order, may be quite different, and in many such metals they vanish. With five 5f electrons plutonium's real moment is about 1 μB at most, and with six it is zero, so a larger spin here doesn't mean a larger real moment.", "The fillings of the 5f orbitals in these states weren't compared, so some of the difference between them may not be a coupling of the spins.", "DFT can miss strong correlation in the 5f bands of plutonium, so the real states at the Fermi level may be quite different.", "r²SCAN can give a metal moments that are too large, or that the real one lacks, and can choose the wrong order."], "caution": "Some of these results are doubtful; see the notes after them.", "values": {"magnetic_order": "antiferromagnetic", "kind_of_order_is_decided_in_this_method": true, "net_moment_μB_per_formula_unit": 0.0, "site_moments_μB": {"Pu": [4.63, -4.63]}, "with_spin_orbit": {"sizes_of_spin_moments_μB": {"Pu": 4.36}}, "without_it_on_the_same_k_points": {"sizes_of_spin_moments_μB": {"Pu": 4.63}}, "list_of_orders": [{"order": "the ground state's order (spins opposed in all of the Pu–Pu pairs at 3.72 Å, all at 3.77 Å, half at 3.79 Å and 2/5 at 5.34 Å)", "energy_meV_per_magnetic_atom": -18.7}, {"order": "spins opposed in all of the Pu–Pu pairs at 3.72 Å, all at 3.77 Å, half at 3.79 Å and 3/5 at 5.34 Å", "energy_meV_per_magnetic_atom": -12.8}, {"order": "spins opposed in all of the Pu–Pu pairs at 3.72 Å, none at 3.77 Å, half at 3.79 Å and 3/5 at 5.34 Å", "energy_meV_per_magnetic_atom": -7.9}, {"order": "spins opposed in none of the Pu–Pu pairs at 3.72 Å, none at 3.77 Å, half at 3.79 Å and 3/5 at 5.34 Å", "energy_meV_per_magnetic_atom": -4.5}, {"order": "parallel spins on Pu with Ni opposed", "energy_meV_per_magnetic_atom": 0}]}, "structure": {"cell": {"a": 7.341, "c": 3.679}, "sites": [["Pu", "4g", 0.1785, 0.6785, 0], ["Ni", "4h", 0.3787, 0.8787, 0.5], ["Sn", "2b", 0, 0, 0.5]], "relaxed_in": "r²SCAN", "starting_structure": "a calculated one from the Materials Project"}, "ground_state": {"method": "r²SCAN", "program": "dft", "energy_above_hull_meV_per_atom": 33}, "notes_on_the_results": {"notes": ["By their coarse meshes of k-points, the list's energies can be several meV off.", "Learned potentials relaxed some other structures of this formula and put them higher, and DFT didn't calculate them, so one may still be lower.", "Spins are opposed in all of the Pu–Pu pairs at 3.68 Å and in all at 3.71 Å.", "This is the lowest state found from 11 collinear starts. The list's distances and energies, per Pu, are from rougher runs with fewer k-points, on the structure relaxed from parallel spins. With the two compared states relaxed and with the full k-points, this state lies 29 meV per Pu below the state whose large Pu spins are parallel. The list leaves out further states, from −1.4 up.", "In its magnetic order, a distortion shifts atoms by up to 0.03 Å, which is averaged out in the structure that is given."]}}